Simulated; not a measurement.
{"fragment": "CH2", "formula": "CH2", "covered_by": "I*, 7 in the cell, or 6.2 a nm²", "face": "Mo(110)", "about": "Part of a network of reactions for the thermal atomic layer deposition of Mo on itself. The slab was cut from the crystal at rev-vdW-DF2's lattice (a = 3.149 Å), and is 6.7 Å thick, with its lowest 50% of atoms held. In rev-vdW-DF2's tests of this slab with Cl, CO and an adatom, a finer k-mesh than the energies' moved an energy of adsorption by up to 0.03 eV (1.5%), a wider cell (where the site was the same) by 0.02 eV (0.8%), and more held layers by 0.02 eV (0.9%), where the percentages are of those energies' mean size. ", "method": "Plane-wave PAW DFT in our DFT code. rev-vdW-DF2 made the structures and vibrations, from starts that learned potentials proposed, and r²SCAN+rVV10, optB88-vdW and RPBE are single points on those structures. optB88-vdW is close kin to rev-vdW-DF2, so their agreement shows little. RPBE has no dispersion, so it binds large fragments too weakly, to the slab and to each other. A star marks what is adsorbed. Energies are electronic, with no zero-point energy unless they say so. PET-MAD ran with D3 dispersion. The slab is Mo64, with its lowest 32 atoms held, in a cell of 1.12 nm² by 22.5 Å, with a dipole correction. Its k-mesh is 2×2 shifted for structures and 3×3 for energies, which are extrapolated from a Gaussian smearing of 0.2 eV. Each energy had a search for lower electronic states. rev-vdW-DF2's also tested for a magnet, and the other methods have spin only where it found one. In a bond or a structure the slab's atoms are marked (s) and the layer's (l), and z is from the slab's highest atom under the layer alone. Atoms count as bonded within 1.22 times the sum of their covalent radii plus 0.1 Å, and hollows of different stacking aren't told apart. Wavenumbers are with the slab held still, so by the reduced mass the stretch of a bond to one of its atoms is too low, by up to about half where that atom is much the lighter. The layer is held still too, so the stretch of a heavy atom's bond to one of its light atoms can be several times too low. The layer's copies are spectators, and whatever the equation names is added to them. Every structure has that same count, which stay whole on the slab but are arranged anew, and its energy is taken against the layer alone, as its own search arranged it, which needn't be the lowest way. What is added can squeeze the spectators into the rest of a small cell, which can cost more than on a wide face at this coverage. Only a metal atom that is added, bare or in a complex, may bond to spectators, and not if one of its ligands is their like. Any other bond to one counts as another species, and so as another step. Whether such a layer would form, or last at a process's temperature, isn't tested here.", "the_layer_alone_in_rev-vdW-DF2": {"copies_by_their_bonds": {"I to 3 Mo": 6, "I to 4 Mo": 1}}, "known_errors": ["Against 9 binding energies of H, O and small molecules on Ru, Rh and Ir, derived from measurements, the mean absolute error was 0.33 eV (29% of the mean size) in rev-vdW-DF2, 0.49 (43%) in r²SCAN+rVV10, 0.33 (29%) in optB88-vdW and 0.29 (25%) in RPBE. In rev-vdW-DF2, all of them were too strong. RPBE's error is mostly that of NH₃ and two alkanes, which it binds too weakly or not at all. In rev-vdW-DF2, 7 differences between them of over 0.2 eV (0.61 on average) were 25% off, and 100% had the right sign. So rev-vdW-DF2 missed our pass mark (0.2 eV and 25%, with differences under 50% off and 85% right in sign). Trends between faces are barely tested. No measured case had a halogen, a precursor or a large ligand, or was on Mo or a compound.", "That check is of clean faces. Among spectators only two values were checked, water's binding among O on Ru and CO's barrier to burning among O on Rh (with 0.44 of a layer, against the measured 0.5), and the mean absolute error was 0.18 eV (20% of the mean size) in rev-vdW-DF2, 0.33 (37%) in r²SCAN+rVV10, 0.18 (21%) in optB88-vdW and 0.27 (30%) in RPBE. These are too few for a pass.", "A lower arrangement may exist. A fragment that is no step's reactant has seldom had such a start.", "Of 161 random states and tops on covered faces, a search twice as long from another seed found one lower by over 0.1 eV for 29 (18%), by 1.12 eV at most, and only a higher one for 25. It found one for 1 of the 2 that had none.", "In 14 random cases with no spin in the narrower cells, VASP's r²SCAN+rVV10 gave the saddles' heights over their two ends within 0.008 eV of this program's on average (1.0% of their mean size), and 0.04 eV at worst."], "search": "The learned potential PET-MAD relaxed 72 starts, and then 32 changes to the lowest. Some were set aside, as it bonded to a spectator (16 starts). Another learned potential relaxed the lowest again. DFT relaxed 2 of the proposed structures.", "reaction": "CH4(g) → CH2* + H2(g)", "its_energy_eV": {"covered": {"rev-vdW-DF2": 0.59, "r²SCAN+rVV10": 0.62, "optB88-vdW": 0.63, "RPBE": 1.24, "range": "0.65 eV, 84% of their mean size (0.04 eV without RPBE)", "signs": "agree"}, "clean": {"rev-vdW-DF2": 0.24, "r²SCAN+rVV10": 0.19, "optB88-vdW": 0.3, "RPBE": 0.71}}, "rise_from_the_clean_face_eV": {"rev-vdW-DF2": 0.34, "r²SCAN+rVV10": 0.43, "optB88-vdW": 0.33, "RPBE": 0.53, "range": "0.20 eV, 49% of their mean size (0.10 eV without RPBE)", "signs": "agree"}, "in_rev-vdW-DF2": {"bonded": "C to 3 Mo; H to 1 Mo", "bonded_on_the_clean_face": "C to 3 Mo; H to 1 Mo", "bonds_to_the_slab_Å": {"C1–Mo(s)": [2.19, 2.2, 2.2], "H2–Mo(s)": [1.97]}, "own_bonds_Å": {"C1–H2": 1.17, "C1–H3": 1.1}, "bader_charge_e": -0.76, "bader_charges_e": {"C1": -0.78, "H2": -0.03, "H3": 0.06}, "work_function_eV": {"the_layer_alone": 4.12, "with_it": 4.07}, "wavenumbers_cm-1": "309 320 445 516 608 687 1440 2308 3000", "to_the_nearest_spectators_Å": ["H2–I(l) 3.50", "H2–I(l) 3.50", "C1–I(l) 3.56"], "structure_Å": "C1 0.00 0.00 1.35; H2 0.90 -0.64 1.73; H3 -0.42 0.30 2.32; Mo(s) -1.49 -0.86 -0.03; Mo(s) 1.28 -0.91 -0.18; Mo(s) 0.32 1.69 -0.03; I(l) 0.37 -4.06 2.25; I(l) 3.95 1.01 2.25; I(l) 0.37 3.43 2.23"}, "run_times": ["a search for a fragment's layers with the learned potential PET-MAD (74 atoms): 528 s on 16 vCPUs (AMD EPYC).", "anneals by molecular dynamics, and relaxations with a learned potential, and not DFT (71 atoms): 73 s on one shared H100.", "relaxations with a learned potential, and not DFT, 2 runs (71 to 74 atoms): 1 s each on one shared H100.", "rev-vdW-DF2 relaxation of a slab in our DFT code, 6 runs (71 to 74 atoms): 49 to 328 s each on 16 vCPUs (AMD EPYC, Intel Xeon).", "rev-vdW-DF2 single point on a slab in our DFT code, with a search for lower electronic states, 3 runs (71 to 74 atoms): 50 to 758 s each on 16 vCPUs (AMD EPYC, Intel Xeon).", "a search for a fragment's poses with the learned potential PET-MAD (67 atoms): 75 s on 16 vCPUs (AMD EPYC).", "a search for a fragment's poses among spectators with the learned potential PET-MAD (74 atoms): 193 s on 16 vCPUs (AMD EPYC).", "r²SCAN+rVV10 single point on a slab in our DFT code, with a search for lower electronic states, 2 runs (71 to 74 atoms): 153 to 192 s each on 16 vCPUs (AMD EPYC, Intel Xeon).", "optB88-vdW single point on a slab in our DFT code, with a search for lower electronic states, 2 runs (71 to 74 atoms): 46 to 105 s each on 16 vCPUs (AMD EPYC, Intel Xeon).", "RPBE single point on a slab in our DFT code, with a search for lower electronic states, 2 runs (71 to 74 atoms): 42 to 101 s each on 16 vCPUs (AMD EPYC, Intel Xeon).", "rev-vdW-DF2 force constants of an adsorbate by finite differences in our DFT code (74 atoms): 300 s on 16 vCPUs (AMD EPYC)."]}